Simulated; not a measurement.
{"material": "amorphous Zr₀.₈La₀.₂O₁.₃₈N₀.₃₅ on GaN", "family": "amorphous insulators on GaN and silicon carbide", "design": {"channel": "GaN", "host": "Zr", "guest": "La", "share": 0.2, "nitrogen": 0.2}, "what": "one periodic stack of amorphous Zr₀.₈La₀.₂O₁.₃₈N₀.₃₅ and GaN(0001), with two interfaces", "formula": "Ga120La8Zr32H18N136O61", "method": "Quenched from the melt with the learned potential PET-MAD, and partly relaxed in r²SCAN with the channel's inner planes held. The barriers use this stack's line-up, HSE06 edges for the channel, and dielectric-dependent PBE0 edges for the vibrating glass. The channel is two mirrored halves, whose backs are capped with hydrogen and face each other across a gap.", "check_against_measurements": {"summary": "Barriers for holes were compared with 18 photoemission values from three groups, mostly of simple oxides on GaN. A change of insulator within one group's values was 0.63 eV off, against 1.03 eV for predicting no change, but among the metal oxides alone it was hardly better than predicting no change. Barriers for electrons failed the same check (1.6 eV off, no better than no change), and oxynitrides, the interface's own dipole and the other properties are unchecked.", "properties": {"barrier for holes": {"bar": "missed, with an error in a change of 0.63 eV, where 0.5 was allowed and predicting no change gives 1.03", "least_change_taken_as_resolved": "0.65 eV"}}, "failed": {"barrier for electrons": "an error in a change of 1.63 eV, against a bar of 0.50 and 1.60 for predicting no change"}}, "known_limit": "Against 12 measured cases on GaN and SiC, ten of this method's conduction edges were within about 0.8 eV, as often high as low. MgO's was about 3 eV too low, and that of an oxide of Al and Ti 1.5 eV too high. So a change in the barrier for electrons between insulators was no better than predicting none.", "caveats": ["By our own rule, a cell is partly crystallised if its cations' strongest Bragg peak is over half a perfect crystal's. Glassy ones have 0.15 to 0.4 of it, and some lie between.", "The hybrid's gaps of these glasses can miss those of real films by about 2 eV either way. Silica's is 9.9 eV against a measured 8.9 (Afanas'ev and Stesmans, 2000), and MgO's barriers on GaN are 2.3 eV for holes and 0.1 for electrons, against a measured 1.2 and 2.8 (Supardan and colleagues, 2019)."], "against_photoemission": "This very pair wasn't compared. In the check's ZrO₂ on GaN, the insulator's conduction edge over the channel's valence edge is 0.32 eV below one group's measured value, and the barrier for holes is 0.75 eV above one group's measured value. Nitrogen moves the valence edge, and this design may miss by another amount.", "quench_ps": 13.8, "partly_crystallised": false, "strongest_bragg_peak_of_the_cations": 0.372, "barriers_ev": {"electrons": 0.652, "holes": 0.317}, "r2scan_gap_at_one_k_point_ev": 2.109, "largest_force_left_ev_angstrom": 0.115, "structure_from_learned_potential": {"lattice_angstrom": [[9.567, 5.524, 0.0], [-9.567, 5.524, 0.0], [0.0, 0.0, 46.253]], "sites_fractional": [["Ga", 0.0064, 0.5008, 0.6065], ["Ga", 0.169, 0.8299, 0.608], ["Ga", 0.9959, 0.9931, 0.6068], ["Ga", 0.1756, 0.3402, 0.607], ["Ga", 0.3377, 0.6681, 0.6076], ["Ga", 0.3258, 0.1603, 0.607], ["Ga", 0.5051, 0.5014, 0.606], ["Ga", 0.6693, 0.8338, 0.6049], ["Ga", 0.5058, 0.0035, 0.6089], ["Ga", 0.6676, 0.3322, 0.6064], ["Ga", 0.8403, 0.6654, 0.6039], ["Ga", 0.8439, 0.1727, 0.605], ["N", 0.1709, 0.6658, 0.5931], ["N", 0.3374, 0.9995, 0.5936], ["N", 0.1624, 0.166, 0.5936], ["N", 0.3405, 0.5043, 0.5924], ["N", 0.5028, 0.8357, 0.5932], ["N", 0.498, 0.3292, 0.594], ["N", 0.6722, 0.6679, 0.5925], ["N", 0.8352, 0.0014, 0.5922], ["N", 0.6718, 0.168, 0.5935], ["N", 0.8362, 0.4957, 0.5924], ["N", 0.0056, 0.8324, 0.5918], ["N", 0.008, 0.3371, 0.5923], ["Ga", 0.1674, 0.6669, 0.5508], ["Ga", 0.3339, 0.9997, 0.5512], ["Ga", 0.166, 0.1667, 0.5509], ["Ga", 0.334, 0.5009, 0.5504], ["Ga", 0.4997, 0.8338, 0.5508], ["Ga", 0.4993, 0.3323, 0.5508], ["Ga", 0.6671, 0.6668, 0.55], ["Ga", 0.8339, 0.0002, 0.5501], ["Ga", 0.6667, 0.1662, 0.5507], ["Ga", 0.8338, 0.4988, 0.5501], ["Ga", 0.0016, 0.8337, 0.5501], ["Ga", 0.0015, 0.3342, 0.5502], ["N", 0.0, 0.5, 0.5366], ["N", 0.1667, 0.8333, 0.5366], ["N", 0.0, 0.0, 0.5366], ["N", 0.1667, 0.3333, 0.5366], ["N", 0.3333, 0.6667, 0.5366], ["N", 0.3333, 0.1667, 0.5366], ["N", 0.5, 0.5, 0.5366], ["N", 0.6667, 0.8333, 0.5366], ["N", 0.5, 0.0, 0.5366], ["N", 0.6667, 0.3333, 0.5366], ["N", 0.8333, 0.6667, 0.5366], ["N", 0.8333, 0.1667, 0.5366], ["Ga", 0.0, 0.5, 0.4943], ["Ga", 0.1667, 0.8333, 0.4943], ["Ga", 0.0, 0.0, 0.4943], ["Ga", 0.1667, 0.3333, 0.4943], ["Ga", 0.3333, 0.6667, 0.4943], ["Ga", 0.3333, 0.1667, 0.4943], ["Ga", 0.5, 0.5, 0.4943], ["Ga", 0.6667, 0.8333, 0.4943], ["Ga", 0.5, 0.0, 0.4943], ["Ga", 0.6667, 0.3333, 0.4943], ["Ga", 0.8333, 0.6667, 0.4943], ["Ga", 0.8333, 0.1667, 0.4943], ["N", 0.1667, 0.6667, 0.4805], ["N", 0.3333, 1.0, 0.4805], ["N", 0.1667, 0.1667, 0.4805], ["N", 0.3333, 0.5, 0.4805], ["N", 0.5, 0.8333, 0.4805], ["N", 0.5, 0.3333, 0.4805], ["N", 0.6667, 0.6667, 0.4805], ["N", 0.8333, 1.0, 0.4805], ["N", 0.6667, 0.1667, 0.4805], ["N", 0.8333, 0.5, 0.4805], ["N", 0.0, 0.8333, 0.4805], ["N", 1.0, 0.3333, 0.4805], ["Ga", 0.1667, 0.6667, 0.4382], ["Ga", 0.3333, 1.0, 0.4382], ["Ga", 0.1667, 0.1667, 0.4382], ["Ga", 0.3333, 0.5, 0.4382], ["Ga", 0.5, 0.8333, 0.4382], ["Ga", 0.5, 0.3333, 0.4382], ["Ga", 0.6667, 0.6667, 0.4382], ["Ga", 0.8333, 1.0, 0.4382], ["Ga", 0.6667, 0.1667, 0.4382], ["Ga", 0.8333, 0.5, 0.4382], ["Ga", 0.0, 0.8333, 0.4382], ["Ga", 1.0, 0.3333, 0.4382], ["N", 0.0, 0.5, 0.4243], ["N", 0.1667, 0.8333, 0.4243], ["N", 0.0, 0.0, 0.4243], ["N", 0.1667, 0.3333, 0.4243], ["N", 0.3333, 0.6667, 0.4243], ["N", 0.3333, 0.1667, 0.4243], ["N", 0.5, 0.5, 0.4243], ["N", 0.6667, 0.8333, 0.4243], ["N", 0.5, 0.0, 0.4243], ["N", 0.6667, 0.3333, 0.4243], ["N", 0.8333, 0.6667, 0.4243], ["N", 0.8333, 0.1667, 0.4243], ["Ga", 0.0, 0.5, 0.382], ["Ga", 0.1667, 0.8333, 0.382], ["Ga", 0.0, 0.0, 0.382], ["Ga", 0.1667, 0.3333, 0.382], ["Ga", 0.3333, 0.6667, 0.382], ["Ga", 0.3333, 0.1667, 0.382], ["Ga", 0.5, 0.5, 0.382], ["Ga", 0.6667, 0.8333, 0.382], ["Ga", 0.5, 0.0, 0.382], ["Ga", 0.6667, 0.3333, 0.382], ["Ga", 0.8333, 0.6667, 0.382], ["Ga", 0.8333, 0.1667, 0.382], ["N", 0.1667, 0.6667, 0.3682], ["N", 0.3333, 1.0, 0.3682], ["N", 0.1667, 0.1667, 0.3682], ["N", 0.3333, 0.5, 0.3682], ["N", 0.5, 0.8333, 0.3682], ["N", 0.5, 0.3333, 0.3682], ["N", 0.6667, 0.6667, 0.3682], ["N", 0.8333, 1.0, 0.3682], ["N", 0.6667, 0.1667, 0.3682], ["N", 0.8333, 0.5, 0.3682], ["N", 0.0, 0.8333, 0.3682], ["N", 1.0, 0.3333, 0.3682], ["H", 0.3333, 1.0, 0.3461], ["H", 0.1667, 0.1667, 0.3461], ["H", 0.3333, 0.5, 0.3461], ["H", 0.5, 0.8333, 0.3461], ["H", 0.6667, 0.6667, 0.3461], ["H", 0.6667, 0.1667, 0.3461], ["H", 0.8333, 0.5, 0.3461], ["H", 0.0, 0.8333, 0.3461], ["H", 1.0, 0.3333, 0.3461], ["Ga", 0.9974, 0.502, 0.0007], ["Ga", 0.1652, 0.8338, 0.0015], ["Ga", 0.9982, 0.0022, 0.0001], ["Ga", 0.1623, 0.3342, 0.998], ["Ga", 0.3324, 0.6675, 0.9996], ["Ga", 0.3294, 0.1669, 0.9999], ["Ga", 0.4969, 0.4987, 0.0003], ["Ga", 0.6633, 0.8343, 0.999], ["Ga", 0.4993, 0.0035, 0.0001], ["Ga", 0.665, 0.3334, 0.0006], ["Ga", 0.8291, 0.6663, 0.0012], ["Ga", 0.8316, 0.1694, 0.9994], ["N", 0.1665, 0.6668, 0.0142], ["N", 0.3319, 0.0026, 0.0142], ["N", 0.1635, 0.1685, 0.0135], ["N", 0.3305, 0.5, 0.0129], ["N", 0.4984, 0.8344, 0.0134], ["N", 0.4966, 0.3335, 0.0141], ["N", 0.6621, 0.6673, 0.0136], ["N", 0.8303, 0.0004, 0.0128], ["N", 0.6659, 0.1672, 0.0139], ["N", 0.8301, 0.5014, 0.0142], ["N", 0.9969, 0.8343, 0.014], ["N", 0.9979, 0.3338, 0.0139], ["Ga", 0.167, 0.6664, 0.0563], ["Ga", 0.3336, 0.0009, 0.0562], ["Ga", 0.1665, 0.1673, 0.0558], ["Ga", 0.3327, 0.4998, 0.0556], ["Ga", 0.4998, 0.8333, 0.0558], ["Ga", 0.4995, 0.3333, 0.0562], ["Ga", 0.6659, 0.6668, 0.056], ["Ga", 0.8329, 0.0001, 0.0556], ["Ga", 0.6669, 0.1667, 0.0561], ["Ga", 0.833, 0.5, 0.0564], ["Ga", 0.9997, 0.8337, 0.0563], ["Ga", 1.0, 0.333, 0.0559], ["N", 0.0, 0.5, 0.07], ["N", 0.1667, 0.8333, 0.07], ["N", 0.0, 0.0, 0.07], ["N", 0.1667, 0.3333, 0.07], ["N", 0.3333, 0.6667, 0.07], ["N", 0.3333, 0.1667, 0.07], ["N", 0.5, 0.5, 0.07], ["N", 0.6667, 0.8333, 0.07], ["N", 0.5, 0.0, 0.07], ["N", 0.6667, 0.3333, 0.07], ["N", 0.8333, 0.6667, 0.07], ["N", 0.8333, 0.1667, 0.07], ["Ga", 0.0, 0.5, 0.1123], ["Ga", 0.1667, 0.8333, 0.1123], ["Ga", 0.0, 0.0, 0.1123], ["Ga", 0.1667, 0.3333, 0.1123], ["Ga", 0.3333, 0.6667, 0.1123], ["Ga", 0.3333, 0.1667, 0.1123], ["Ga", 0.5, 0.5, 0.1123], ["Ga", 0.6667, 0.8333, 0.1123], ["Ga", 0.5, 0.0, 0.1123], ["Ga", 0.6667, 0.3333, 0.1123], ["Ga", 0.8333, 0.6667, 0.1123], ["Ga", 0.8333, 0.1667, 0.1123], ["N", 0.1667, 0.6667, 0.1261], ["N", 0.3333, 1.0, 0.1261], ["N", 0.1667, 0.1667, 0.1261], ["N", 0.3333, 0.5, 0.1261], ["N", 0.5, 0.8333, 0.1261], ["N", 0.5, 0.3333, 0.1261], ["N", 0.6667, 0.6667, 0.1261], ["N", 0.8333, 1.0, 0.1261], ["N", 0.6667, 0.1667, 0.1261], ["N", 0.8333, 0.5, 0.1261], ["N", 0.0, 0.8333, 0.1261], ["N", 1.0, 0.3333, 0.1261], ["Ga", 0.1667, 0.6667, 0.1685], ["Ga", 0.3333, 1.0, 0.1685], ["Ga", 0.1667, 0.1667, 0.1685], ["Ga", 0.3333, 0.5, 0.1685], ["Ga", 0.5, 0.8333, 0.1685], ["Ga", 0.5, 0.3333, 0.1685], ["Ga", 0.6667, 0.6667, 0.1685], ["Ga", 0.8333, 1.0, 0.1685], ["Ga", 0.6667, 0.1667, 0.1685], ["Ga", 0.8333, 0.5, 0.1685], ["Ga", 0.0, 0.8333, 0.1685], ["Ga", 1.0, 0.3333, 0.1685], ["N", 0.0, 0.5, 0.1823], ["N", 0.1667, 0.8333, 0.1823], ["N", 0.0, 0.0, 0.1823], ["N", 0.1667, 0.3333, 0.1823], ["N", 0.3333, 0.6667, 0.1823], ["N", 0.3333, 0.1667, 0.1823], ["N", 0.5, 0.5, 0.1823], ["N", 0.6667, 0.8333, 0.1823], ["N", 0.5, 0.0, 0.1823], ["N", 0.6667, 0.3333, 0.1823], ["N", 0.8333, 0.6667, 0.1823], ["N", 0.8333, 0.1667, 0.1823], ["Ga", 0.0, 0.5, 0.2246], ["Ga", 0.1667, 0.8333, 0.2246], ["Ga", 0.0, 0.0, 0.2246], ["Ga", 0.1667, 0.3333, 0.2246], ["Ga", 0.3333, 0.6667, 0.2246], ["Ga", 0.3333, 0.1667, 0.2246], ["Ga", 0.5, 0.5, 0.2246], ["Ga", 0.6667, 0.8333, 0.2246], ["Ga", 0.5, 0.0, 0.2246], ["Ga", 0.6667, 0.3333, 0.2246], ["Ga", 0.8333, 0.6667, 0.2246], ["Ga", 0.8333, 0.1667, 0.2246], ["N", 0.1667, 0.6667, 0.2384], ["N", 0.3333, 1.0, 0.2384], ["N", 0.1667, 0.1667, 0.2384], ["N", 0.3333, 0.5, 0.2384], ["N", 0.5, 0.8333, 0.2384], ["N", 0.5, 0.3333, 0.2384], ["N", 0.6667, 0.6667, 0.2384], ["N", 0.8333, 1.0, 0.2384], ["N", 0.6667, 0.1667, 0.2384], ["N", 0.8333, 0.5, 0.2384], ["N", 0.0, 0.8333, 0.2384], ["N", 1.0, 0.3333, 0.2384], ["H", 0.3333, 1.0, 0.2605], ["H", 0.1667, 0.1667, 0.2605], ["H", 0.3333, 0.5, 0.2605], ["H", 0.5, 0.8333, 0.2605], ["H", 0.6667, 0.6667, 0.2605], ["H", 0.6667, 0.1667, 0.2605], ["H", 0.8333, 0.5, 0.2605], ["H", 0.0, 0.8333, 0.2605], ["H", 1.0, 0.3333, 0.2605], ["O", 0.5549, 0.483, 0.8171], ["N", 0.2992, 0.4271, 0.8446], ["Zr", 0.4746, 0.4923, 0.7777], ["O", 0.5905, 0.1779, 0.7821], ["Zr", 0.006, 0.8298, 0.9396], ["O", 0.5952, 0.6815, 0.6942], ["O", 0.2128, 0.1215, 0.7326], ["La", 0.7515, 0.2088, 0.739], ["O", 0.5448, 0.1984, 0.7236], ["O", 0.6377, 0.3212, 0.9617], ["Zr", 0.4975, 0.3122, 0.9361], ["N", 0.9442, 0.8507, 0.6996], ["O", 0.8234, 0.6857, 0.9606], ["O", 0.1975, 0.3914, 0.6461], ["Zr", 0.7639, 0.6334, 0.822], ["O", 0.402, 0.7786, 0.7069], ["O", 0.9524, 0.7418, 0.7958], ["O", 0.0015, 0.1762, 0.7512], ["N", 0.3314, 0.3325, 0.9073], ["La", 0.5151, 0.9458, 0.801], ["Zr", 0.1669, 0.8733, 0.8008], ["O", 0.4907, 0.1789, 0.9019], ["O", 0.427, 0.3608, 0.7445], ["Zr", 0.3267, 0.8437, 0.9407], ["Zr", 0.2796, 0.5807, 0.8111], ["O", 0.259, 0.9418, 0.8395], ["Zr", 0.9825, 0.3601, 0.9345], ["O", 0.6648, 0.8311, 0.9581], ["O", 0.8676, 0.3433, 0.6955], ["Zr", 0.9451, 0.0271, 0.719], ["O", 0.8137, 0.845, 0.9129], ["O", 0.981, 0.4902, 0.9616], ["O", 0.8741, 0.8826, 0.7531], ["N", 0.0579, 0.4479, 0.8194], ["Zr", 0.8631, 0.6922, 0.7357], ["O", 0.5009, 0.5023, 0.9587], ["O", 0.3392, 0.676, 0.9578], ["Zr", 0.0457, 0.3478, 0.6745], ["O", 0.6503, 0.4902, 0.9126], ["N", 0.427, 0.6572, 0.773], ["Zr", 0.7822, 0.7479, 0.6702], ["O", 0.8379, 0.6393, 0.644], ["O", 0.2836, 0.137, 0.6467], ["N", 0.6704, 0.0179, 0.8961], ["Zr", 0.1514, 0.1757, 0.9312], ["O", 0.6682, 0.3378, 0.6477], ["La", 0.0737, 0.3346, 0.8671], ["N", 0.156, 0.3399, 0.9568], ["O", 0.355, 0.6842, 0.6482], ["Zr", 0.2274, 0.3089, 0.7297], ["O", 0.8739, 0.1812, 0.646], ["Zr", 0.6575, 0.1865, 0.8823], ["Zr", 0.3957, 0.1533, 0.7532], ["Zr", 0.8995, 0.9703, 0.7929], ["O", 0.3219, 0.1831, 0.9596], ["O", 0.5714, 0.1043, 0.8418], ["O", 0.7646, 0.4591, 0.8023], ["Zr", 0.7959, 0.018, 0.9286], ["O", 0.9297, 0.3808, 0.7655], ["O", 0.6712, 0.622, 0.7602], ["La", 0.4776, 0.8086, 0.8791], ["O", 0.4122, 0.2493, 0.8506], ["N", 0.1608, 0.8275, 0.9607], ["O", 0.3977, 0.2399, 0.7944], ["Zr", 0.6608, 0.6684, 0.9345], ["N", 0.1731, 0.8247, 0.6488], ["O", 0.5137, 0.5144, 0.6458], ["N", 0.239, 0.3821, 0.7821], ["O", 0.9628, 0.9377, 0.6452], ["Zr", 0.9743, 0.5514, 0.7915], ["O", 0.3343, 0.8918, 0.8976], ["Zr", 0.0311, 0.3009, 0.7886], ["O", 0.9168, 0.6552, 0.8492], ["Zr", 0.8341, 0.4741, 0.6695], ["O", 0.3243, 0.9588, 0.7703], ["O", 0.9538, 0.71, 0.9041], ["O", 0.4952, 0.6308, 0.9045], ["O", 0.4337, 0.7548, 0.833], ["O", 0.6877, 0.8461, 0.6459], ["La", 0.2228, 0.666, 0.7406], ["O", 0.4825, 0.9906, 0.9605], ["La", 0.6058, 0.7922, 0.7382], ["O", 0.3567, 0.3759, 0.6938], ["La", 0.9413, 0.8865, 0.871], ["N", 0.5303, 0.0114, 0.6509], ["O", 0.9989, 0.4848, 0.6474], ["Zr", 0.711, 0.0201, 0.6652], ["N", 0.9818, 0.1641, 0.9089], ["Zr", 0.2382, 0.2197, 0.8215], ["O", 0.728, 0.9934, 0.7797], ["O", 0.8053, 0.8409, 0.8255], ["La", 0.4634, 0.2478, 0.6795], ["Zr", 0.3547, 0.858, 0.671], ["O", 0.1473, 0.0981, 0.8575], ["O", 0.9952, 0.1552, 0.8189], ["Zr", 0.813, 0.5307, 0.8842], ["Zr", 0.4052, 0.5558, 0.6733], ["O", 0.0024, 0.0026, 0.9588], ["O", 0.7704, 0.5686, 0.6986], ["N", 0.1945, 0.7005, 0.7941], ["N", 0.1557, 0.4913, 0.9065], ["Zr", 0.3014, 0.057, 0.8765], ["O", 0.6775, 0.6079, 0.8641], ["N", 0.0008, 0.6399, 0.7465], ["O", 0.3069, 0.9911, 0.6934], ["N", 0.7572, 0.0128, 0.708], ["Zr", 0.458, 0.4446, 0.8703], ["Zr", 0.1339, 0.9582, 0.6694], ["O", 0.8338, 0.1709, 0.9588], ["O", 0.6957, 0.3654, 0.8565], ["O", 0.1847, 0.4685, 0.707], ["O", 0.1156, 0.0324, 0.7959], ["Zr", 0.5838, 0.2864, 0.8181], ["Zr", 0.3096, 0.5032, 0.9309], ["O", 0.8423, 0.3563, 0.8991], ["O", 0.0716, 0.1943, 0.6941], ["O", 0.1425, 0.9938, 0.9081]]}, "structure_after_r2scan": {"lattice_angstrom": [[9.567, 5.524, 0.0], [-9.567, 5.524, 0.0], [0.0, 0.0, 46.253]], "sites_fractional": [["Ga", 0.0061, 0.4997, 0.6067], ["Ga", 0.1692, 0.8318, 0.6074], ["Ga", 0.9974, 0.9923, 0.6085], ["Ga", 0.1744, 0.3393, 0.6079], ["Ga", 0.3364, 0.6663, 0.6052], ["Ga", 0.3281, 0.1591, 0.6102], ["Ga", 0.5043, 0.5006, 0.607], ["Ga", 0.6696, 0.8333, 0.6049], ["Ga", 0.5057, 0.002, 0.6093], ["Ga", 0.6655, 0.3301, 0.6063], ["Ga", 0.8399, 0.6632, 0.6038], ["Ga", 0.8443, 0.1711, 0.6049], ["N", 0.169, 0.6655, 0.5925], ["N", 0.3388, 0.0014, 0.5939], ["N", 0.1652, 0.1649, 0.5953], ["N", 0.3399, 0.5017, 0.5923], ["N", 0.5037, 0.8354, 0.5927], ["N", 0.4964, 0.3282, 0.5944], ["N", 0.6716, 0.6665, 0.5926], ["N", 0.8372, 0.0001, 0.5924], ["N", 0.6719, 0.1666, 0.5935], ["N", 0.8356, 0.4936, 0.5923], ["N", 0.0043, 0.8322, 0.5919], ["N", 0.0083, 0.3366, 0.5922], ["Ga", 0.1666, 0.6668, 0.5505], ["Ga", 0.3346, 0.0008, 0.5515], ["Ga", 0.1666, 0.1664, 0.5519], ["Ga", 0.334, 0.5, 0.5504], ["Ga", 0.5004, 0.8344, 0.5506], ["Ga", 0.4984, 0.3319, 0.5513], ["Ga", 0.6668, 0.6665, 0.5503], ["Ga", 0.8346, 0.0001, 0.5504], ["Ga", 0.6667, 0.166, 0.5509], ["Ga", 0.8338, 0.4986, 0.5502], ["Ga", 0.0014, 0.8341, 0.5503], ["Ga", 0.0018, 0.3344, 0.5503], ["N", 0.0, 0.5, 0.5366], ["N", 0.1667, 0.8333, 0.5366], ["N", 0.0, 0.0, 0.5366], ["N", 0.1667, 0.3333, 0.5366], ["N", 0.3333, 0.6667, 0.5366], ["N", 0.3333, 0.1667, 0.5366], ["N", 0.5, 0.5, 0.5366], ["N", 0.6667, 0.8333, 0.5366], ["N", 0.5, 0.0, 0.5366], ["N", 0.6667, 0.3333, 0.5366], ["N", 0.8333, 0.6667, 0.5366], ["N", 0.8333, 0.1667, 0.5366], ["Ga", 0.0, 0.5, 0.4943], ["Ga", 0.1667, 0.8333, 0.4943], ["Ga", 0.0, 0.0, 0.4943], ["Ga", 0.1667, 0.3333, 0.4943], ["Ga", 0.3333, 0.6667, 0.4943], ["Ga", 0.3333, 0.1667, 0.4943], ["Ga", 0.5, 0.5, 0.4943], ["Ga", 0.6667, 0.8333, 0.4943], ["Ga", 0.5, 0.0, 0.4943], ["Ga", 0.6667, 0.3333, 0.4943], ["Ga", 0.8333, 0.6667, 0.4943], ["Ga", 0.8333, 0.1667, 0.4943], ["N", 0.1667, 0.6667, 0.4805], ["N", 0.3333, 1.0, 0.4805], ["N", 0.1667, 0.1667, 0.4805], ["N", 0.3333, 0.5, 0.4805], ["N", 0.5, 0.8333, 0.4805], ["N", 0.5, 0.3333, 0.4805], ["N", 0.6667, 0.6667, 0.4805], ["N", 0.8333, 1.0, 0.4805], ["N", 0.6667, 0.1667, 0.4805], ["N", 0.8333, 0.5, 0.4805], ["N", 0.0, 0.8333, 0.4805], ["N", 1.0, 0.3333, 0.4805], ["Ga", 0.1667, 0.6667, 0.4382], ["Ga", 0.3333, 1.0, 0.4382], ["Ga", 0.1667, 0.1667, 0.4382], ["Ga", 0.3333, 0.5, 0.4382], ["Ga", 0.5, 0.8333, 0.4382], ["Ga", 0.5, 0.3333, 0.4382], ["Ga", 0.6667, 0.6667, 0.4382], ["Ga", 0.8333, 1.0, 0.4382], ["Ga", 0.6667, 0.1667, 0.4382], ["Ga", 0.8333, 0.5, 0.4382], ["Ga", 0.0, 0.8333, 0.4382], ["Ga", 1.0, 0.3333, 0.4382], ["N", 0.0, 0.5, 0.4243], ["N", 0.1667, 0.8333, 0.4243], ["N", 0.0, 0.0, 0.4243], ["N", 0.1667, 0.3333, 0.4243], ["N", 0.3333, 0.6667, 0.4243], ["N", 0.3333, 0.1667, 0.4243], ["N", 0.5, 0.5, 0.4243], ["N", 0.6667, 0.8333, 0.4243], ["N", 0.5, 0.0, 0.4243], ["N", 0.6667, 0.3333, 0.4243], ["N", 0.8333, 0.6667, 0.4243], ["N", 0.8333, 0.1667, 0.4243], ["Ga", 0.0, 0.5, 0.382], ["Ga", 0.1667, 0.8333, 0.382], ["Ga", 0.0, 0.0, 0.382], ["Ga", 0.1667, 0.3333, 0.382], ["Ga", 0.3333, 0.6667, 0.382], ["Ga", 0.3333, 0.1667, 0.382], ["Ga", 0.5, 0.5, 0.382], ["Ga", 0.6667, 0.8333, 0.382], ["Ga", 0.5, 0.0, 0.382], ["Ga", 0.6667, 0.3333, 0.382], ["Ga", 0.8333, 0.6667, 0.382], ["Ga", 0.8333, 0.1667, 0.382], ["N", 0.1667, 0.6667, 0.3682], ["N", 0.3333, 1.0, 0.3682], ["N", 0.1667, 0.1667, 0.3682], ["N", 0.3333, 0.5, 0.3682], ["N", 0.5, 0.8333, 0.3682], ["N", 0.5, 0.3333, 0.3682], ["N", 0.6667, 0.6667, 0.3682], ["N", 0.8333, 1.0, 0.3682], ["N", 0.6667, 0.1667, 0.3682], ["N", 0.8333, 0.5, 0.3682], ["N", 0.0, 0.8333, 0.3682], ["N", 1.0, 0.3333, 0.3682], ["H", 0.3333, 1.0, 0.3461], ["H", 0.1667, 0.1667, 0.3461], ["H", 0.3333, 0.5, 0.3461], ["H", 0.5, 0.8333, 0.3461], ["H", 0.6667, 0.6667, 0.3461], ["H", 0.6667, 0.1667, 0.3461], ["H", 0.8333, 0.5, 0.3461], ["H", 0.0, 0.8333, 0.3461], ["H", 1.0, 0.3333, 0.3461], ["Ga", 0.9962, 0.5015, 0.0003], ["Ga", 0.1646, 0.8337, 0.001], ["Ga", 0.9975, 0.0021, 0.9998], ["Ga", 0.1612, 0.3341, 0.9976], ["Ga", 0.3313, 0.6673, 0.9997], ["Ga", 0.3284, 0.1673, 0.9996], ["Ga", 0.4958, 0.4986, 0.0001], ["Ga", 0.6627, 0.8348, 0.9991], ["Ga", 0.4976, 0.0028, 1.0], ["Ga", 0.6635, 0.333, 0.0], ["Ga", 0.8282, 0.6666, 0.001], ["Ga", 0.8305, 0.1691, 0.9992], ["N", 0.1654, 0.6665, 0.0141], ["N", 0.331, 0.003, 0.014], ["N", 0.1627, 0.1686, 0.0134], ["N", 0.3296, 0.4999, 0.0129], ["N", 0.4975, 0.8344, 0.0135], ["N", 0.4956, 0.3333, 0.014], ["N", 0.6614, 0.6674, 0.0136], ["N", 0.8302, 0.0009, 0.0129], ["N", 0.6647, 0.1671, 0.0137], ["N", 0.8289, 0.5011, 0.0139], ["N", 0.9964, 0.8345, 0.0139], ["N", 0.9968, 0.3336, 0.0137], ["Ga", 0.1667, 0.6664, 0.0561], ["Ga", 0.3334, 0.0009, 0.056], ["Ga", 0.1664, 0.1674, 0.0556], ["Ga", 0.3324, 0.4996, 0.0555], ["Ga", 0.4997, 0.8334, 0.0558], ["Ga", 0.4993, 0.3333, 0.056], ["Ga", 0.6657, 0.6668, 0.0559], ["Ga", 0.8329, 0.0003, 0.0556], ["Ga", 0.6667, 0.1667, 0.0559], ["Ga", 0.8328, 0.5, 0.0561], ["Ga", 0.9997, 0.8338, 0.0561], ["Ga", 1.0, 0.3331, 0.0557], ["N", 0.0, 0.5, 0.07], ["N", 0.1667, 0.8333, 0.07], ["N", 0.0, 0.0, 0.07], ["N", 0.1667, 0.3333, 0.07], ["N", 0.3333, 0.6667, 0.07], ["N", 0.3333, 0.1667, 0.07], ["N", 0.5, 0.5, 0.07], ["N", 0.6667, 0.8333, 0.07], ["N", 0.5, 0.0, 0.07], ["N", 0.6667, 0.3333, 0.07], ["N", 0.8333, 0.6667, 0.07], ["N", 0.8333, 0.1667, 0.07], ["Ga", 0.0, 0.5, 0.1123], ["Ga", 0.1667, 0.8333, 0.1123], ["Ga", 0.0, 0.0, 0.1123], ["Ga", 0.1667, 0.3333, 0.1123], ["Ga", 0.3333, 0.6667, 0.1123], ["Ga", 0.3333, 0.1667, 0.1123], ["Ga", 0.5, 0.5, 0.1123], ["Ga", 0.6667, 0.8333, 0.1123], ["Ga", 0.5, 0.0, 0.1123], ["Ga", 0.6667, 0.3333, 0.1123], ["Ga", 0.8333, 0.6667, 0.1123], ["Ga", 0.8333, 0.1667, 0.1123], ["N", 0.1667, 0.6667, 0.1261], ["N", 0.3333, 1.0, 0.1261], ["N", 0.1667, 0.1667, 0.1261], ["N", 0.3333, 0.5, 0.1261], ["N", 0.5, 0.8333, 0.1261], ["N", 0.5, 0.3333, 0.1261], ["N", 0.6667, 0.6667, 0.1261], ["N", 0.8333, 1.0, 0.1261], ["N", 0.6667, 0.1667, 0.1261], ["N", 0.8333, 0.5, 0.1261], ["N", 0.0, 0.8333, 0.1261], ["N", 1.0, 0.3333, 0.1261], ["Ga", 0.1667, 0.6667, 0.1685], ["Ga", 0.3333, 1.0, 0.1685], ["Ga", 0.1667, 0.1667, 0.1685], ["Ga", 0.3333, 0.5, 0.1685], ["Ga", 0.5, 0.8333, 0.1685], ["Ga", 0.5, 0.3333, 0.1685], ["Ga", 0.6667, 0.6667, 0.1685], ["Ga", 0.8333, 1.0, 0.1685], ["Ga", 0.6667, 0.1667, 0.1685], ["Ga", 0.8333, 0.5, 0.1685], ["Ga", 0.0, 0.8333, 0.1685], ["Ga", 1.0, 0.3333, 0.1685], ["N", 0.0, 0.5, 0.1823], ["N", 0.1667, 0.8333, 0.1823], ["N", 0.0, 0.0, 0.1823], ["N", 0.1667, 0.3333, 0.1823], ["N", 0.3333, 0.6667, 0.1823], ["N", 0.3333, 0.1667, 0.1823], ["N", 0.5, 0.5, 0.1823], ["N", 0.6667, 0.8333, 0.1823], ["N", 0.5, 0.0, 0.1823], ["N", 0.6667, 0.3333, 0.1823], ["N", 0.8333, 0.6667, 0.1823], ["N", 0.8333, 0.1667, 0.1823], ["Ga", 0.0, 0.5, 0.2246], ["Ga", 0.1667, 0.8333, 0.2246], ["Ga", 0.0, 0.0, 0.2246], ["Ga", 0.1667, 0.3333, 0.2246], ["Ga", 0.3333, 0.6667, 0.2246], ["Ga", 0.3333, 0.1667, 0.2246], ["Ga", 0.5, 0.5, 0.2246], ["Ga", 0.6667, 0.8333, 0.2246], ["Ga", 0.5, 0.0, 0.2246], ["Ga", 0.6667, 0.3333, 0.2246], ["Ga", 0.8333, 0.6667, 0.2246], ["Ga", 0.8333, 0.1667, 0.2246], ["N", 0.1667, 0.6667, 0.2384], ["N", 0.3333, 1.0, 0.2384], ["N", 0.1667, 0.1667, 0.2384], ["N", 0.3333, 0.5, 0.2384], ["N", 0.5, 0.8333, 0.2384], ["N", 0.5, 0.3333, 0.2384], ["N", 0.6667, 0.6667, 0.2384], ["N", 0.8333, 1.0, 0.2384], ["N", 0.6667, 0.1667, 0.2384], ["N", 0.8333, 0.5, 0.2384], ["N", 0.0, 0.8333, 0.2384], ["N", 1.0, 0.3333, 0.2384], ["H", 0.3333, 1.0, 0.2605], ["H", 0.1667, 0.1667, 0.2605], ["H", 0.3333, 0.5, 0.2605], ["H", 0.5, 0.8333, 0.2605], ["H", 0.6667, 0.6667, 0.2605], ["H", 0.6667, 0.1667, 0.2605], ["H", 0.8333, 0.5, 0.2605], ["H", 0.0, 0.8333, 0.2605], ["H", 1.0, 0.3333, 0.2605], ["O", 0.5476, 0.4701, 0.8163], ["N", 0.2937, 0.4128, 0.8427], ["Zr", 0.4626, 0.4754, 0.7769], ["O", 0.5754, 0.1662, 0.7799], ["Zr", 0.0033, 0.8281, 0.9392], ["O", 0.6072, 0.6787, 0.694], ["O", 0.2137, 0.1135, 0.724], ["La", 0.7342, 0.1932, 0.7377], ["O", 0.524, 0.1814, 0.7207], ["O", 0.6334, 0.3192, 0.9613], ["Zr", 0.4938, 0.3097, 0.9354], ["N", 0.9383, 0.8357, 0.6999], ["O", 0.822, 0.6865, 0.9607], ["O", 0.192, 0.3852, 0.6467], ["Zr", 0.7555, 0.6229, 0.8218], ["O", 0.3993, 0.7343, 0.7013], ["O", 0.9446, 0.7224, 0.7955], ["O", 0.9968, 0.1491, 0.7531], ["N", 0.3273, 0.3306, 0.9064], ["La", 0.5092, 0.9396, 0.8005], ["Zr", 0.1568, 0.8581, 0.8007], ["O", 0.4831, 0.1735, 0.9013], ["O", 0.4121, 0.3451, 0.7424], ["Zr", 0.324, 0.8392, 0.9403], ["Zr", 0.2738, 0.5755, 0.8082], ["O", 0.2553, 0.9315, 0.8384], ["Zr", 0.9808, 0.3588, 0.9339], ["O", 0.6648, 0.8328, 0.9585], ["O", 0.8448, 0.3173, 0.6928], ["Zr", 0.9381, 0.0137, 0.7187], ["O", 0.8096, 0.8452, 0.913], ["O", 0.9793, 0.488, 0.9614], ["O", 0.8565, 0.8623, 0.7522], ["N", 0.0502, 0.4387, 0.8181], ["Zr", 0.8451, 0.6717, 0.734], ["O", 0.498, 0.5016, 0.9589], ["O", 0.3351, 0.6729, 0.9583], ["Zr", 0.0402, 0.3419, 0.6751], ["O", 0.6442, 0.4895, 0.9126], ["N", 0.4279, 0.6485, 0.7739], ["Zr", 0.7841, 0.746, 0.6688], ["O", 0.8376, 0.634, 0.6435], ["O", 0.3013, 0.1375, 0.6513], ["N", 0.6618, 0.014, 0.8962], ["Zr", 0.1482, 0.174, 0.9307], ["O", 0.6592, 0.3339, 0.647], ["La", 0.0742, 0.3335, 0.8666], ["N", 0.1528, 0.338, 0.9564], ["O", 0.3469, 0.6778, 0.6452], ["Zr", 0.2102, 0.3051, 0.73], ["O", 0.874, 0.1754, 0.6452], ["Zr", 0.6521, 0.183, 0.8816], ["Zr", 0.3801, 0.1393, 0.751], ["Zr", 0.8938, 0.965, 0.7907], ["O", 0.3196, 0.1838, 0.9594], ["O", 0.5746, 0.1045, 0.8404], ["O", 0.7577, 0.446, 0.8028], ["Zr", 0.791, 0.0169, 0.9284], ["O", 0.9072, 0.3538, 0.7654], ["O", 0.6562, 0.5997, 0.7583], ["La", 0.4709, 0.8015, 0.8782], ["O", 0.3988, 0.2331, 0.849], ["N", 0.1595, 0.826, 0.9603], ["O", 0.387, 0.2312, 0.7927], ["Zr", 0.6566, 0.6684, 0.9345], ["N", 0.1785, 0.832, 0.6477], ["O", 0.5142, 0.5156, 0.6468], ["N", 0.2282, 0.3717, 0.7794], ["O", 0.9757, 0.9395, 0.6473], ["Zr", 0.9621, 0.5354, 0.7887], ["O", 0.3283, 0.8866, 0.8968], ["Zr", 0.0209, 0.2907, 0.7884], ["O", 0.907, 0.6499, 0.8497], ["Zr", 0.8284, 0.4629, 0.6685], ["O", 0.309, 0.9443, 0.7683], ["O", 0.943, 0.7048, 0.9043], ["O", 0.4927, 0.6377, 0.9064], ["O", 0.4165, 0.7466, 0.8321], ["O", 0.691, 0.8473, 0.6457], ["La", 0.2154, 0.7002, 0.7368], ["O", 0.4775, 0.986, 0.9605], ["La", 0.5989, 0.7769, 0.7384], ["O", 0.3468, 0.4015, 0.6954], ["La", 0.9285, 0.8782, 0.8702], ["N", 0.5254, 0.9997, 0.6511], ["O", 0.9982, 0.483, 0.6474], ["Zr", 0.7102, 0.0215, 0.6655], ["N", 0.9779, 0.1649, 0.909], ["Zr", 0.2263, 0.2031, 0.8208], ["O", 0.7189, 0.986, 0.7786], ["O", 0.8024, 0.8324, 0.8232], ["La", 0.4745, 0.2996, 0.6824], ["Zr", 0.3473, 0.84, 0.6691], ["O", 0.1364, 0.0805, 0.8564], ["O", 0.9921, 0.1459, 0.8185], ["Zr", 0.8047, 0.525, 0.8845], ["Zr", 0.4114, 0.5778, 0.6741], ["O", 0.002, 0.0018, 0.9588], ["O", 0.7524, 0.5446, 0.6974], ["N", 0.1834, 0.6873, 0.7903], ["N", 0.1534, 0.4914, 0.9066], ["Zr", 0.2927, 0.0446, 0.8762], ["O", 0.6667, 0.6084, 0.8632], ["N", 0.9792, 0.6136, 0.7442], ["O", 0.2548, 0.891, 0.7016], ["N", 0.7502, 0.9996, 0.7079], ["Zr", 0.454, 0.4302, 0.8677], ["Zr", 0.1406, 0.9534, 0.6736], ["O", 0.8302, 0.1696, 0.9588], ["O", 0.6716, 0.3642, 0.8572], ["O", 0.1496, 0.4494, 0.7109], ["O", 0.1072, 0.0166, 0.7941], ["Zr", 0.5741, 0.2774, 0.8168], ["Zr", 0.3071, 0.5017, 0.9307], ["O", 0.8374, 0.354, 0.8974], ["O", 0.0588, 0.1869, 0.6949], ["O", 0.1371, 0.9894, 0.9079]]}, "definitions": "The barrier for holes is the channel's valence edge less the insulator's, and that for electrons is the insulator's conduction edge less the channel's. By our own rule, the glass's valence edge passes over one filled level for every 20 anions, which in oxides usually puts it 0.2 to 0.7 eV under the highest, and with nitrogen can put it further. Its conduction edge passes over up to as many empty levels that are spread over fewer than ten atoms.", "run_times": ["r²SCAN and HSE06 on the channel's crystal (4 atoms): 11 s on 16 vCPUs (Intel Xeon).", "melt, quench and vibrations of the glass with PET-MAD, 6 runs (98 atoms): 1,584 to 4,867 s each on 4 vCPUs (AMD EPYC).", "r²SCAN relaxation of the glass in the DFT code, 6 runs (98 atoms): 214 to 566 s each on 16 vCPUs (Intel Xeon).", "levels of the glass in the DFT code, once with HSE06 and twice with dielectric-dependent PBE0, 6 runs (98 atoms): 334 to 629 s each on 16 vCPUs (Intel Xeon).", "melt and quench of the insulator on the channel with PET-MAD, 10 runs (285 atoms): 766 to 1,573 s each on 16 vCPUs (AMD EPYC, Intel Xeon).", "r²SCAN relaxation of the stack in the DFT code, 10 runs (375 atoms): 398 to 1,068 s each on 16 vCPUs (Intel Xeon)."]}